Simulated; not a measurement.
{"formula": "Y3BiSe6", "space_group": "P2_1/m", "property": "spin–orbit splittings at the band edges", "method": {"name": "r²SCAN with spin–orbit coupling", "program": "dft", "known_error": "In our tests on 11 semiconductors with no atom heavier than tellurium, r²SCAN's split-off energies were typically 5% under the measured ones (in Carrier and Wei, arXiv:cond-mat/0403409), while its gaps are usually too narrow, and its spin splittings have had only one test against measurement (Sakano et al., arXiv:1205.3005)."}, "notes": ["The bands, and so the gap, were made self-consistent with spin–orbit coupling, with no atom moved.", "The crystal has an inversion, which with time reversal keeps every level twofold, so no band's spins are split.", "Coordinates of k are in the reciprocal axes of the conventional cell.", "The remaining notes are on the crystal's structure and ground state.", "Without spin–orbit coupling, the gap in r²SCAN+rVV10 of a compound of Pb, Bi or Po can be far wider than the real one, as it is in PbTe and Bi₂Te₃.", "With spin–orbit coupling a gap in r²SCAN+rVV10 is usually too narrow, so it needn't be nearer the real one than the gap without."], "caution": "The crystal's structure or ground state is in some doubt; see the notes after the results.", "values": {"r²SCAN_gap_without_the_coupling_eV": 1.81, "r²SCAN_gap_with_the_coupling_eV": 1.19, "valence_top_at": "near k = (0.31, 0, −0.04)", "conduction_bottom_at": "zone-boundary point k = (0, 0, 0.5)", "valence_spin_splitting_meV": 0, "valence_spin_splitting_coefficient_α_eV_Å": 0, "conduction_spin_splitting_meV": 0, "conduction_spin_splitting_coefficient_α_eV_Å": 0}, "structure": {"cell": {"a": 11.653, "b": 4.136, "c": 11.834, "beta": 109.4}, "sites": [["Y", "2e", 0.0693, 0.25, 0.1656], ["Y", "2e", 0.3404, 0.25, 0.9199], ["Y", "2e", 0.8298, 0.25, 0.505], ["Bi", "2e", 0.478, 0.25, 0.3141], ["Se", "2e", 0.0141, 0.25, 0.3814], ["Se", "2e", 0.1053, 0.25, 0.9371], ["Se", "2e", 0.3841, 0.25, 0.5297], ["Se", "2e", 0.5808, 0.25, 0.9068], ["Se", "2e", 0.6983, 0.25, 0.2542], ["Se", "2e", 0.764, 0.25, 0.7217]], "relaxed_in": "r²SCAN+rVV10", "starting_structure": "a calculated one from the Alexandria database"}, "ground_state": {"method": "r²SCAN+rVV10", "program": "dft", "energy_above_hull_meV_per_atom": 29, "magnetic_order": "none"}, "notes_on_the_results": {"notes": ["Without the coupling, neither edge is a threefold level that lies clear of the other bands, so no split-off energy is given.", "The remaining notes are on the crystal's structure and ground state.", "The ground state's band edges weren't searched for again with spin–orbit coupling, so its gap with that may be too wide."]}, "run_times": {"this_property": ["r²SCAN single point (20 atoms, 18 k-points): 16 s on 4 vCPUs (AMD EPYC).", "r²SCAN single point (20 atoms, 84 k-points): 18 s on 16 vCPUs (AMD EPYC).", "r²SCAN single point with band energies, 2 runs (20 atoms, 18 k-points): 12 s (bands at 23 k-points) and 22 s (bands at 66 k-points) on 16 vCPUs (AMD EPYC).", "r²SCAN+SOC single point with band energies (20 atoms, 18 k-points, with a search for the band edges over many further k-points): 48 s on 16 vCPUs (Intel Xeon).", "Together these used 28 vCPU-minutes."]}}